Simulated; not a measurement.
{"formula": "Ca3Al3TaSi2O14", "space_group": "P321", "property": "electronic permittivity and Born charges", "method": {"name": "HSE06 perturbation theory, with the ions held, on the structure from r²SCAN", "program": "dft", "known_error": "In our tests of HSE06 on 19 crystals without moments, the electronic permittivity was typically 2% from the measured one, and at worst 35% too low."}, "notes": ["Those differ slightly, which adds to the error of any difference between the runs, and can by itself fail a check.", "The indices and the reflectance, at normal incidence, hold well below the gap and above the vibrations, and the polarisability is by Clausius and Mossotti's relation. A single permittivity is a mean over directions, and the single index and the reflectance follow from the mean electronic permittivity. The principal indices are listed lowest first, and the birefringence is their spread.", "Tensors have x along a and y in the plane of a and b, and a Born tensor is that of the atom at its site's listed position, with a row for each direction of the field. An element's sites are numbered in the structure's order.", "The structure's stability wasn't tested in HSE06.", "The values leave out spin–orbit coupling.", "The remaining notes are on the crystal's structure and ground state.", "In a wide-gap oxide of Ti, V, Nb, Ta, Mo or W, the gap in r²SCAN is typically 0 to 15% below the measured edge of absorption, by our tests."], "caution": "Some of these results are doubtful; see the notes after them.", "structure": {"cell": {"a": 8.019, "c": 4.909}, "sites": [["Ca", "3e", 0.4231, 0, 0], ["Al", "3f", 0.7428, 0, 0.5], ["Ta", "1a", 0, 0, 0], ["Si", "2d", "1/3", "2/3", 0.4559], ["O", "2d", "1/3", "2/3", 0.7814], ["O", "6g", 0.0917, 0.2269, 0.7586], ["O", "6g", 0.1551, 0.6834, 0.3198]], "relaxed_in": "r²SCAN", "starting_structure": "a calculated one from the Materials Cloud three-dimensional crystals database, as copied in the data set Massive Atomic Diversity"}, "values": {"electronic_permittivity": 2.98, "refractive_index": 1.73, "principal_refractive_indices": [1.716, 1.716, 1.75], "birefringence": 0.034, "reflectance_below_the_gap": 0.071, "electronic_polarisability_Å3_per_formula_unit": 26.0, "electronic_permittivity_tensor": [[2.94, 0, 0], [0, 2.94, 0], [0, 0, 3.06]], "born_charges_e": [{"site": "Ca", "mean": 2.45, "tensor": [[2.73, 0, 0], [0, 2.36, -0.08], [0, -0.05, 2.26]]}, {"site": "Al", "mean": 2.87, "tensor": [[3.14, 0, 0], [0, 2.37, 0.34], [0, -0.22, 3.11]]}, {"site": "Ta", "mean": 5.55, "tensor": [[5.06, 0, 0], [0, 5.06, 0], [0, 0, 6.52]]}, {"site": "Si", "mean": 3.07, "tensor": [[3.05, 0, 0], [0, 3.05, 0], [0, 0, 3.1]]}, {"site": "O1", "mean": -1.82, "tensor": [[-1.66, 0.03, 0], [-0.03, -1.66, 0], [0, 0, -2.15]]}, {"site": "O2", "mean": -2.12, "tensor": [[-1.53, 0.08, 0.21], [0.07, -2.43, 0.72], [0.21, 0.79, -2.42]]}, {"site": "O3", "mean": -1.88, "tensor": [[-2.42, 0.24, -0.08], [0.23, -1.54, -0.11], [-0.13, -0.09, -1.67]]}]}, "ground_state": {"method": "r²SCAN", "program": "dft", "energy_above_hull_meV_per_atom": 13, "magnetic_order": "none"}, "notes_on_the_results": {"notes": ["The field's k-mesh was a little too coarse. So HSE06's response is corrected by two thirds of the change that r²SCAN shows from that mesh to a converged one, since HSE06's electronic permittivity changed by about that share in our tests. Uncorrected, the mean electronic permittivity is 2.97."]}, "run_times": {"this_property": ["HSE06 single point (23 atoms, 9 k-points): 10 s on 16 vCPUs (AMD EPYC).", "HSE06 DFPT permittivity and Born charges with their ground state (23 atoms, 9 k-points): 3.6 min on 16 vCPUs (AMD EPYC).", "r²SCAN DFPT permittivity and Born charges with their ground state (23 atoms, 9 k-points): 52 s on 4 vCPUs (AMD EPYC).", "r²SCAN DFPT permittivity and Born charges with their ground state (23 atoms, 36 k-points, 36-point k-mesh for the density and further k-points of its own for the field's response): 14 s on 16 vCPUs (AMD EPYC).", "Together these used 67 vCPU-minutes."]}}